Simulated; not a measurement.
{"material": "amorphous Si₂₆As₁₄Te₄₈S₁₂", "nominal_atomic_percent": {"As": 14.0, "S": 12.0, "Si": 26.0, "Te": 48.0}, "how_its_cells_were_made": "A learned potential (a NEP) cooled 6 melts of about 100 atoms (starting temperature 1200 K) at 0.7 K/ps, under 0.3 GPa, and another, PET-MAD, annealed them. VASP, in r²SCAN+rVV10 without spin, then relaxed each glass's atoms and volume at 0 K. The melts were cooled under a load, which was chosen to bring six trial glasses near their measured densities. So fast a quench leaves more disorder than a real glass has, and the composition may really crystallise or unmix.", "cell": "Number 2 of 6. One cell's values scatter about the glass's.", "atoms_in_the_cell": {"As": 14, "S": 12, "Si": 26, "Te": 48}, "structure": {"method": "A learned potential's quench, last relaxed in r²SCAN+rVV10 by our DFT code.", "cubic_cell_side_angstrom": 14.981, "positions_angstrom": {"As": [[8.2, 7.24, 1.41], [7.72, 2.14, 9.75], [13.84, 13.75, 11.93], [4.23, 7.42, 0.58], [14.23, 6.95, 13.74], [2.27, 1.82, 3.31], [14.9, 5.87, 0.93], [4.76, 5.05, 0.97], [6.48, 2.0, 7.61], [6.48, 13.24, 6.72], [3.59, 2.74, 10.43], [9.73, 3.91, 6.76], [5.7, 7.12, 4.19], [2.93, 14.69, 13.0]], "S": [[14.55, 11.36, 4.94], [0.84, 8.85, 2.74], [0.19, 7.97, 5.8], [4.45, 14.55, 9.63], [11.0, 11.51, 12.75], [2.25, 8.27, 10.21], [8.39, 13.33, 11.58], [8.86, 5.79, 10.01], [13.68, 2.81, 2.6], [1.98, 5.48, 8.15], [12.17, 0.88, 6.21], [1.77, 5.44, 11.76]], "Si": [[2.56, 7.42, 12.18], [6.82, 9.95, 8.87], [2.7, 14.32, 0.37], [6.07, 8.09, 2.0], [4.41, 1.43, 8.61], [1.99, 3.43, 8.77], [0.58, 2.26, 1.74], [9.26, 3.9, 9.09], [0.54, 12.5, 10.81], [7.16, 5.11, 1.14], [13.12, 4.32, 1.17], [10.19, 1.55, 6.71], [7.32, 13.52, 13.46], [4.72, 12.91, 8.29], [4.43, 5.29, 3.34], [13.13, 11.67, 12.94], [10.34, 4.82, 14.63], [12.43, 11.5, 4.53], [1.22, 6.42, 9.93], [1.77, 7.73, 4.34], [14.44, 9.32, 4.3], [10.45, 13.5, 12.16], [8.24, 7.38, 8.69], [5.55, 12.06, 1.32], [11.09, 14.32, 5.11], [13.02, 4.47, 9.08]], "Te": [[14.91, 0.8, 13.09], [2.61, 1.88, 6.89], [0.98, 14.64, 3.87], [11.29, 3.27, 10.45], [1.23, 3.81, 14.85], [12.46, 8.71, 14.59], [11.78, 14.41, 10.21], [5.22, 11.34, 10.17], [12.01, 9.16, 3.73], [12.39, 3.56, 13.86], [5.79, 4.53, 7.53], [8.15, 3.64, 14.3], [3.89, 8.75, 5.17], [2.38, 12.18, 12.5], [1.26, 8.62, 13.94], [5.53, 3.23, 4.33], [11.0, 12.19, 6.47], [9.24, 0.15, 8.65], [8.99, 13.5, 0.39], [12.03, 13.44, 2.95], [3.94, 1.31, 1.3], [0.77, 13.76, 8.66], [14.7, 2.66, 9.58], [0.19, 14.74, 0.99], [7.2, 10.64, 6.49], [5.51, 4.48, 10.32], [4.96, 7.56, 12.97], [8.98, 0.63, 4.68], [12.13, 4.87, 6.75], [2.0, 5.24, 3.97], [8.95, 9.41, 10.13], [10.49, 6.85, 13.11], [8.37, 8.42, 14.03], [13.9, 11.18, 0.27], [10.72, 0.2, 14.02], [8.99, 7.59, 6.41], [5.71, 7.68, 9.0], [14.11, 10.42, 10.95], [6.62, 13.98, 2.64], [3.02, 12.06, 1.49], [6.02, 11.42, 13.88], [6.73, 10.4, 2.74], [11.0, 5.41, 2.03], [5.68, 0.41, 13.24], [2.52, 12.32, 7.12], [13.73, 6.82, 9.73], [4.74, 13.71, 4.77], [7.92, 4.35, 3.45]]}}, "density": {"method": "The volume that VASP's r²SCAN+rVV10 gave after the learned potential's quench.", "known_error": "It was about 4% under the measured density in 32 chalcogenide glasses and films.", "g_per_cm3": 4.09}, "thermal_conductivity": {"method": "Calculated by the harmonic theory of Allen and Feldman, in r²SCAN+rVV10 without spin, by our plane-wave PAW DFT code. That relaxed the cell's atoms again at its volume, to 0.003 eV/Å, and found its force constants by perturbation theory, at 300 eV and Γ. They were interpolated to 4×4×4 wavevectors, with the long-ranged forces of the Born charges. A mode's diffusivity sums its couplings to the others by the heat flux, and we gave that sum's delta function a Gaussian's standard deviation of 0.42 meV, which is four spacings of the lower half of the modes. The modes have Bose–Einstein statistics, and the structure is frozen at every temperature. Anharmonicity, the long free paths of sound waves, any electrons' heat and a film's interfaces are left out.", "known_error": "It usually reads low, and it failed its check on changes. For about 35 chalcogenide glasses and films at room temperature, it gave a median of about 0.75 of the measured value, and 0.6 to 1.15 for eight in ten. Most bulk selenides read about 0.7, as did Ge₂Sb₂Te₅, the best-measured film, while one laboratory's films and two Te-rich glasses mostly read high. It followed the changes among bulk Ge–Ga–Se glasses, but among like tellurides it did worse than assuming none. Other temperatures are unchecked, and many such glasses soften or crystallise below 600 K.", "at_300_k_w_per_m_k": 0.116, "along_x_y_and_z_at_300_k_w_per_m_k": [0.148, 0.12, 0.0796], "by_temperature_w_per_m_k": {"100 K": 0.105, "150 K": 0.111, "200 K": 0.113, "250 K": 0.115, "300 K": 0.116, "400 K": 0.117, "500 K": 0.117, "600 K": 0.118}}, "dielectric_response": {"method": "Perturbation theory in r²SCAN+rVV10 by our DFT code, on one shifted k-point, with the ions' part from the harmonic modes at Γ. One soft mode can dominate that part in a cell.", "known_error": "These weren't checked against measurements, and defect levels in a quenched cell's gap can inflate them. In 99 chalcogenide cells the electronic constant was a median 6% above that of a method in VASP, and the static one 9%.", "electronic_dielectric_constant": 8.22, "static_dielectric_constant": 13.3, "mean_born_charges_e": {"As": 0.1, "S": -1.72, "Si": 2.06, "Te": -0.71}}, "run_times": ["r²SCAN+rVV10 relaxation, perturbation theory with a field and Allen–Feldman sums in our DFT code (100 atoms): 968 s on 16 vCPUs (AMD EPYC)."]}